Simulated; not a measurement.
{"formula": "Cs2TeI6", "space_group": "Fm-3m", "property": "relaxed structure and ground state", "method": {"name": "AM05", "program": "VASP 6.6.1", "in_general": "The crystal is relaxed with density functional theory in VASP, a plane-wave PAW code, using AM05, a GGA functional, with spin. DFT starts from a learned potential's guess (PET-MAD or PET-OMat) where that lies near the starting structure, and from the starting structure too where the guess goes far. A few collinear magnetic orders are tried wherever a moment survives, and the relaxation keeps the starting symmetry unless such an order lowers it. All this is at 0 K, for perfectly ordered crystals, without zero-point energy, spin–orbit coupling, a Hubbard U or long-range dispersion forces. VASP gives the energies, forces and stresses, and our own optimiser moves the atoms and the cell, with the stress corrected for the finite cutoff.", "caveats": ["Spin–orbit coupling, which is left out, may narrow this gap. In our tests on 207 iodides, pooled over methods from PBE and r²SCAN to hybrids and G₀W₀, it took 0.2 eV off the gap in the median, and up to 0.5."]}, "structure": {"cell": {"a": 11.963}, "sites": [["Cs", "8c", 0.25, 0.25, 0.25], ["Te", "4a", 0, 0, 0], ["I", "24e", 0.2458, 0, 0]], "relaxed_in": "AM05", "starting_structure": "a calculated one from the Materials Project", "before_relaxation": {"space_group": "Fm-3m", "cell": {"a": 11.865}, "sites": [["Cs", "8c", 0.25, 0.25, 0.25], ["Te", "4a", 0, 0, 0], ["I", "24e", 0.2493, 0, 0]]}}, "values": {"volume_Å3_per_atom": 47.55, "density_g_per_cm3": 4.48, "formation_energy_eV_per_atom": -0.809, "band_gap_eV": 1.47, "least_direct_gap_eV": 1.78, "magnetic_order": "none"}, "measured": ["Measured at an unlisted temperature: a = 11.700 Å (Manojlovic, Bulletin of the Institute of Nuclear Sciences Boris Kidrich 6, 149, 1956; COD 1534979). The relaxed volume is 6.9% larger. Only the cell is compared, since that entry's coordinates are uncertain."], "notes_on_the_results": {"notes": ["Relaxed Cs₂TeI₆: space group Fm-3m, 9 atoms in the primitive cell, 47.55 Å³ per atom, 4.48 g/cm³", "Neighbours: Cs has 12 I at 4.23 Å [CsI₁₂ cuboctahedron]. Te has 6 I at 2.94 Å [TeI₆ octahedron]. I has 1 Te at 2.94 Å and 4 Cs at 4.23 Å.", "Formation energy: −0.809 eV per atom, from bcc Cs (space group Im-3m), trigonal Te (space group P3_121) and solid I₂ (space group Cmce).", "Magnetism: no moments survive from a start with parallel spins.", "Band gap (AM05): 1.47 eV, indirect, from Γ to L. The least direct gap is 1.78 eV, at L. Spin–orbit coupling, which is left out, may narrow this gap. In our tests on 207 iodides, pooled over methods from PBE and r²SCAN to hybrids and G₀W₀, it took 0.2 eV off the gap in the median, and up to 0.5."]}, "run_times": {"this_calculation": ["VASP, AM05 single point (9 atoms, 16 k-points, spin-polarised, light settings): 24 s on 16 vCPUs (Intel Xeon).", "The learned potential PET-OMat, finite-difference Hessian to precondition DFT's relaxation, 2 runs (9 atoms): 10 to 11 s each on 4 vCPUs (Intel Xeon).", "VASP, AM05 relaxation, 2 runs (9 atoms): 90 s (16 k-points, 4 steps) and 1.8 min (4×4×4 k-mesh, 3 steps) on 16 vCPUs.", "VASP, AM05 single point with band energies (9 atoms, 3×3×3 k-mesh, bands at 35 k-points): 61 s on 16 vCPUs (Intel Xeon).", "Together these used 76 vCPU-minutes."]}}